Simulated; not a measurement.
{"formula": "CeIrPtSi2", "space_group": "P4/nmm", "property": "relaxed structure and formation energy", "method": {"name": "r²SCAN", "program": "dft", "known_error": "On alloys and other crystals with few anions or none in our tests, it missed measured formation enthalpies by 0.05 eV per atom and volumes by 1.5% on average. Its competing phases and elements may have used any of our builds. Put on one zero, their energies agreed within 0.13 meV per atom in nine of ten, but about one magnetic run in fifty ended in another state."}, "notes": ["A learned potential took the relaxation's first steps, and DFT finished it. No distortion of lower symmetry was looked for, except any that an order of spins or orbitals brings, so the crystal may be unstable against one.", "The values with spin–orbit coupling rest on a further run, with no atom moved and the spins started along c. All the others leave it out.", "The hull is built from a list of measured and predicted phases of these elements, in the same method. Most of those were relaxed by a learned potential and then loosely by DFT, which in a few left the potential's cell as it was.", "In our tests the cohesive energies of 22 transition metals missed by 0.4 eV per atom on average, and a compound carries its elements' errors in proportion.", "The states at the Fermi level are averaged over about 0.1 eV.", "A label such as Si1 counts that element's sites, in the structure's order.", "The formation energy is relative to fcc Ce, fcc Ir, fcc Pt and diamond Si.", "Our list of phases has no other structure of this formula, so none was compared.", "r²SCAN leaves the 4f electron of trivalent Ce at the Fermi level, which can make an insulator a metal. A partly filled 4f shell has several states in r²SCAN, and a calculation can end in one that is up to 0.1 eV per atom above the lowest.", "r²SCAN can give a metal moments that are too large, or that the real one lacks, and can choose the wrong order.", "The moment on Ce is the spin alone, without the orbital moment, which opposes the spin and is usually larger."], "values": {"formation_energy_eV_per_atom": -1.186, "energy_above_hull_meV_per_atom": 0, "cohesive_energy_eV_per_atom": 6.41, "band_gap_eV": 0.0, "states_at_fermi_level_per_eV_per_atom": 0.44, "unenhanced_sommerfeld_coefficient_mJ_per_K2_per_mol_of_atoms": 1.03, "density_g_per_cm3": 11.16, "volume_Å3_per_atom": 17.37, "magnetic_order": "antiferromagnetic", "kind_of_order_is_decided_in_this_method": true, "net_moment_μB_per_formula_unit": 0.0, "formation_energy_with_spin_orbit_eV_per_atom": -1.179, "band_gap_with_spin_orbit_eV": 0.0, "states_at_fermi_level_with_spin_orbit_per_eV_per_atom": 0.45, "dimensions_of_bonding": 3, "is_polar": false, "nearest_neighbours_Å": {"Pt–Si": 2.43, "Ir–Si": 2.44, "Ce–Pt": 3.19}, "neighbours": {"Ce": "4 Pt at 3.19 Å, 8 Si at 3.22 Å and 4 Ir at 3.27 Å [1 more Si at 3.78 Å]", "Ir": "4 Si at 2.44 Å, 4 Ir at 2.96 Å and 4 Ce at 3.27 Å", "Pt": "5 Si (4 at 2.43 and 1 at 2.46 Å) and 4 Ce at 3.19 Å", "Si1": "4 Pt at 2.43 Å, 4 Si at 2.96 Å and 4 Ce at 3.22 Å", "Si2": "4 Ir at 2.44 Å, 1 Pt at 2.46 Å and 4 Ce at 3.22 Å [1 more Ce at 3.78 Å]"}, "shortest_distances_of_other_pairs_Å": {"Pt–Pt": 3.87}, "lowest_mixture_of_other_formulas": [{"formula": "CeIr2Si2", "space_group": "P4/nmm", "share_of_atoms": 0.5, "formation_energy_eV_per_atom": -1.128, "structure_is_from": "the Materials Project"}, {"formula": "CePt2Si2", "space_group": "P4/nmm", "share_of_atoms": 0.5, "formation_energy_eV_per_atom": -1.177, "structure_is_from": "the Materials Project"}], "energy_above_that_mixture_meV_per_atom": -34}, "structure": {"origin_choice": 2, "cell": {"a": 4.183, "c": 9.927}, "sites": [["Ce", "2c", 0.25, 0.25, 0.2537], ["Ir", "2a", 0.75, 0.25, 0], ["Pt", "2c", 0.25, 0.25, 0.6253], ["Si", "2b", 0.75, 0.25, 0.5], ["Si", "2c", 0.25, 0.25, 0.8733]], "relaxed_in": "r²SCAN", "before_relaxation": {"source": "a guess, made by putting other elements into another crystal's structure, and relaxing or resizing it with learned potentials", "space_group": "P4/nmm", "origin_choice": 2, "cell": {"a": 4.181, "c": 9.958}, "sites": [["Ce", "2c", 0.25, 0.25, 0.2519], ["Ir", "2a", 0.75, 0.25, 0], ["Pt", "2c", 0.25, 0.25, 0.6256], ["Si", "2b", 0.75, 0.25, 0.5], ["Si", "2c", 0.25, 0.25, 0.8729]]}}, "notes_on_the_results": {"notes": ["The CeIr₂Si₂ in the mixture lies 2 meV per atom below a measured form, which is in space group I4/mmm (COD 1535978).", "The relaxed crystal is itself among the listed phases, one built by analogy with a form of LuIrPtSi₂."]}, "run_times": {"relaxation_and_ground_state": ["The learned potential PET-MAD, first guess at the structure, which DFT may not use (10 atoms): 13 s on 4 vCPUs (AMD EPYC).", "r²SCAN single point, 5 runs (10 atoms): from 11 s (256 k-points, light settings) to 37 s (486 k-points, spin-polarised) on 4 vCPUs (Intel Xeon), summing to 1.9 min.", "r²SCAN single point, 7 runs (spin-polarised): from 12 s (20 atoms, 128 k-points, light settings) to 53 s (20 atoms, 288 k-points) on 16 vCPUs, summing to 3.3 min.", "r²SCAN relaxation, 2 runs (10 atoms, spin-polarised): 17 s (256 k-points, 6 steps) and 20 s (486 k-points, 5 steps) on 16 vCPUs (Intel Xeon).", "r²SCAN single point with band energies (20 atoms, 288 k-points, bands at 205 k-points, spin-polarised): 91 s on 16 vCPUs (Intel Xeon).", "r²SCAN single point with density of states (20 atoms, 72 k-points, 576-point k-mesh for the density of states, spin-polarised): 19 s on 16 vCPUs (AMD EPYC).", "r²SCAN+SOC single point with density of states (20 atoms, 72 k-points, 576-point k-mesh for the density of states): 3.4 min on 16 vCPUs (Intel Xeon).", "Together these used 2.6 vCPU-hours."]}}